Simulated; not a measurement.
{"formula": "AlVO4", "space_group": "C2/m", "property": "point defect", "of": {"defect": "Mo on V's site"}, "method": {"name": "DD-RSH-CAM supercell at one k-point, with the atoms held where r²SCAN left them after a search in PBEsol, and corrected for its size", "program": "VASP 6.6.1, with our DFT code for the band gap and the permittivities, and pydefect 0.10.1 for the correction", "known_error": "Seventeen donors' levels were 0.19 eV from measured ones on average, but the six deeper than 0.1 eV were 0.4 off and the worst 1.7."}, "notes": ["Charges from +1 to −1 were calculated, in a supercell of 96 atoms whose images lie 9.6 Å apart. There, at one mean-value k-point, away from Γ, VASP relaxed ten defect structures with PBEsol, and then, with r²SCAN, the best at each charge that the defect held. A relaxation stops, often at its first step in the second functional, once it is predicted to gain under 4 meV more in the first or 8 meV in the second, and that gain is counted. One that runs out of steps may have up to 50 meV left. The size correction (after Kumagai and Oba) uses a static permittivity of 11 to 32 by axis.", "The remaining notes are on the crystal's structure and ground state.", "In our tests on thirteen oxides of pentavalent V, the gap in r²SCAN was from 13% narrower than the measured one to 30% wider, and more often wider."], "caution": "Some of these results are doubtful; see the notes after them.", "structure": {"cell": {"a": 11.665, "b": 3.601, "c": 6.372, "beta": 107.87}, "sites": [["Al", "4i", 0.2053, 0, 0.3179], ["V", "4i", 0.1012, 0, 0.7386], ["O", "4i", 0.0515, 0, 0.3465], ["O", "4i", 0.1405, 0, 0.0088], ["O", "4i", 0.2616, 0, 0.6476], ["O", "4i", 0.3667, 0, 0.3027]], "relaxed_in": "r²SCAN", "starting_structure": "a calculated one from the Alexandria database"}, "values": {"stable_charges": null, "transition_levels": null}, "ground_state": {"method": "r²SCAN", "program": "our DFT code", "energy_above_hull_meV_per_atom": 11, "magnetic_order": "none"}, "notes_on_the_results": {"notes": ["VASP then ran DD-RSH-CAM on three of the defect's structures and on the perfect cell, with the atoms held. Those are the states that were stable in r²SCAN or might become so, with any other spin that lay lowest in PBEsol but that neither of the two could hold, and the hybrid hasn't tested any other charge. The valence-band top is the perfect cell's highest level, moved by r²SCAN's step from its k-point to the true top, and the gap of 5.1 eV is DD-RSH-CAM's by our DFT code. DD-RSH-CAM's share of exact exchange falls from 100% at short range to 21% at long range, which is the inverse of the crystal's electronic permittivity, and is half way between at 0.3 Å. Where a band edge is made of d levels whose shell isn't full, DD-RSH-CAM's gap can be far too wide: by 1 to 3 eV in the monoxides from MnO to NiO (Liu et al., 2020, J. Phys.: Condens. Matter 32, 015502). In our tests it is 0.7 eV too wide in TiO₂, whose shell is empty, and in LiCoO₂, whose cobalt has no moment, it is 6.5 eV where HSE06 gives 4.2.", "Its levels in DD-RSH-CAM aren't settled, since not every run finished soundly.", "Counting from the valence-band top, the study from r²SCAN's energies, in HSE06's gap of 3.9 eV, has (+1/0) at 3.05 eV. That puts (+1/0) 0.82 eV below HSE06's conduction-band bottom.", "These further numbers aren't settled. By DD-RSH-CAM's own states, at +1 and 0, (+1/0) lies 2.15 eV below the conduction-band bottom.", "The remaining notes are on the crystal's structure and ground state.", "The crystal lies 11 meV per atom above another structure of this formula, one from the Materials Project in space group P-1."]}, "run_times": {"this_property": ["Our DFT code, r²SCAN DFPT permittivity and Born charges with their ground state (12 atoms, 120 k-points, further k-points of its own for the field's response): 9 s on 16 vCPUs (AMD EPYC).", "Our DFT code, RPA@r²SCAN dielectric matrix at one q-point with its ground state (12 atoms, 6 k-points, 1,143 empty bands, 150 eV screening cutoff): 22 s on 16 vCPUs (Intel Xeon).", "Our DFT code, DD-RSH-CAM single point (12 atoms, 80 k-points): 48 s on 16 vCPUs (Intel Xeon).", "Our DFT code, DD-RSH-CAM's screened stand-in single point with band energies (12 atoms, 80 k-points, bands at 8 k-points): 83 s on 16 vCPUs (Intel Xeon).", "Our DFT code, r²SCAN single point (12 atoms, 80 k-points): 7 s on 4 vCPUs (Intel Xeon).", "Our DFT code, HSE06 single point with band energies (12 atoms, 80 k-points, bands at 8 k-points): 76 s on 16 vCPUs (Intel Xeon).", "Our DFT code, r²SCAN single point with band energies (12 atoms, 196 k-points, bands at 4 k-points): 13 s on 4 vCPUs (Intel Xeon).", "Our DFT code, r²SCAN DFPT Γ-point phonons, permittivity and Born charges with their ground state (12 atoms, 120 k-points, further k-points of its own for the field's response): 20 s on 16 vCPUs (AMD EPYC).", "pydefect, finite-size charge corrections, 11 runs: 2 to 3 s each on 4 vCPUs, summing to 23 s.", "Its runs, timed or not, include those on the perfect crystal, and the semilocal search for the defect's structures."]}}